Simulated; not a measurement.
{"formula": "Sr2Zn5Ge3", "space_group": "P4mm", "property": "relaxed structure and formation energy", "method": {"name": "r²SCAN", "program": "dft", "known_error": "On alloys and other crystals with few anions or none in our tests, it missed measured formation enthalpies by 0.05 eV per atom and volumes by 1.5% on average. Its competing phases and elements may have used one too. Put on one zero, their energies agreed within 0.13 meV per atom in nine of ten, but about one magnetic run in fifty ended in another state."}, "notes": ["A learned potential took the relaxation's first steps, and DFT finished it. No distortion of lower symmetry was looked for, except any that an order of spins or orbitals brings, so the crystal may be unstable against one.", "The hull is built from a list of measured and predicted phases of these elements, in the same method. Most of those were relaxed by a learned potential and then loosely by DFT, which in a few left the potential's cell as it was.", "The states at the Fermi level are averaged over about 0.1 eV.", "A label such as Sr1 counts that element's sites, in the structure's order.", "Our list of phases has no other structure of this formula, so none was compared."], "values": {"formation_energy_eV_per_atom": -0.419, "energy_above_hull_meV_per_atom": 2, "cohesive_energy_eV_per_atom": 2.68, "band_gap_eV": 0.0, "states_at_fermi_level_per_eV_per_atom": 0.24, "unenhanced_sommerfeld_coefficient_mJ_per_K2_per_mol_of_atoms": 0.57, "density_g_per_cm3": 6.0, "volume_Å3_per_atom": 19.93, "magnetic_order": "none", "dimensions_of_bonding": 3, "is_polar": true, "nearest_neighbours_Å": {"Zn–Ge": 2.54, "Ge–Ge": 2.56, "Zn–Zn": 2.56, "Sr–Ge": 3.26}, "neighbours": {"Sr1": "8 Ge at 3.29 Å and 8 Zn (4 at 3.46 and 4 at 3.49 Å)", "Sr2": "4 Ge at 3.26 Å and 12 Zn (4 at 3.30, 4 at 3.43 and 4 at 3.46 Å)", "Zn1": "1 Ge at 2.54 Å, 4 Zn at 2.56 Å and 4 Sr at 3.30 Å", "Zn2": "6 Zn (2 at 2.56 and 4 at 3.03 Å), 2 Ge at 2.59 Å and 4 Sr (2 at 3.46 and 2 at 3.49 Å) [distorted cuboctahedron]", "Zn3": "4 Ge (2 at 2.58 and 2 at 2.59 Å), 4 Zn at 3.03 Å and 4 Sr (2 at 3.43 and 2 at 3.46 Å)", "Ge1": "5 Zn (1 at 2.54 and 4 at 2.59 Å) and 4 Sr at 3.26 Å", "Ge2 and Ge3": "1 Ge at 2.56 Å, 4 Zn at 2.58 to 2.59 Å and 4 Sr at 3.29 Å"}, "lowest_mixture_of_other_formulas": [{"formula": "SrZn2Ge2", "space_group": "P4/nmm", "share_of_atoms": 0.578, "formation_energy_eV_per_atom": -0.422, "structure_is_by_analogy": true}, {"formula": "Sr4Zn51", "space_group": "R-3", "share_of_atoms": 0.216, "formation_energy_eV_per_atom": -0.219, "structure_is_from": "the Materials Project"}, {"formula": "SrZnGe", "space_group": "P6_3/mmc", "share_of_atoms": 0.206, "formation_energy_eV_per_atom": -0.63, "structure_is_by_analogy": true}], "energy_above_that_mixture_meV_per_atom": 2}, "structure": {"cell": {"a": 4.283, "c": 10.862}, "sites": [["Sr", "1a", 0, 0, 0], ["Sr", "1b", 0.5, 0.5, 0.5033], ["Zn", "1a", 0, 0, 0.3819], ["Zn", "2c", 0.5, 0, 0.2534], ["Zn", "2c", 0.5, 0, 0.7502], ["Ge", "1a", 0, 0, 0.6155], ["Ge", "1b", 0.5, 0.5, 0.119], ["Ge", "1b", 0.5, 0.5, 0.8829]], "relaxed_in": "r²SCAN", "before_relaxation": {"source": "a guess, made by putting other elements into another crystal's structure, and relaxing or resizing it with learned potentials", "space_group": "P4mm", "cell": {"a": 4.306, "c": 10.765}, "sites": [["Sr", "1a", 0, 0, 0], ["Sr", "1b", 0.5, 0.5, 0.4999], ["Zn", "1a", 0, 0, 0.3797], ["Zn", "2c", 0.5, 0, 0.2516], ["Zn", "2c", 0.5, 0, 0.7491], ["Ge", "1a", 0, 0, 0.6158], ["Ge", "1b", 0.5, 0.5, 0.117], ["Ge", "1b", 0.5, 0.5, 0.8816]]}}, "notes_on_the_results": {"notes": ["The formation energy is relative to fcc Sr (ferromagnetic in r²SCAN, unlike the real metal; the moments lower it by about 8 meV per atom), hcp Zn and diamond Ge.", "The relaxed crystal is itself among the listed phases, one built by analogy with a form of Sr₂Zn₅Si₃.", "No lower state came from starting with parallel spins."]}, "run_times": {"relaxation_and_ground_state": ["The learned potential PET-MAD, first guess at the structure, which DFT may not use (10 atoms): 14 s on 4 vCPUs (AMD EPYC).", "r²SCAN single point, 5 runs (10 atoms): from 11 s (192 k-points, light settings) to 26 s (432 k-points) on 4 vCPUs (AMD EPYC), summing to 95 s.", "r²SCAN relaxation (10 atoms, 196 k-points, 6 steps): 10 s on 16 vCPUs (AMD EPYC).", "r²SCAN single point with band energies (10 atoms, 256 k-points, bands at 121 k-points): 13 s on 16 vCPUs (AMD EPYC).", "Together these used 13 vCPU-minutes."]}}